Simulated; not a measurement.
{"series": "Cl adatoms on faces of Cu", "what_changes": "the face", "about": "These values are gathered from the members' own records, and the series may have further members that aren't given here. A pair of members is compared in the methods that have both. The methods disagree on it if two put it in opposite orders, each by more than any stated margin, and it's otherwise too close to tell if one is within that margin. Signs are counted likewise. A percentage is null where the mean size is within the margin. Agreement between methods doesn't show that they're right.", "quantities": [{"quantity": "barrier for hopping, in the easiest direction, in eV", "methods_and_checks": ["Plane-wave PAW in the DFT code. Sites and paths were searched on a learned potential that was corrected to each member's first method, and were converged in every semilocal one, while any hybrid's values are single points. A barrier for hopping is the highest saddle on the lowest route that was found from the adatom's lowest site to a copy of it, less that site's energy. On flat faces, mostly of metals, r²SCAN+rVV10's barriers have a median error of 26% against 87 measurements, which misses our mark of 20%."], "members": [{"member": "Cu(100)", "r²SCAN+rVV10": 0.121, "PBEsol": 0.132, "RPBE": 0.004}, {"member": "Cu(110)", "r²SCAN+rVV10": 0.199, "PBEsol": 0.206, "RPBE": 0.289}, {"member": "Cu(111)", "r²SCAN+rVV10": 0.085, "PBEsol": 0.091, "RPBE": 0.053}], "agreement": {"margin": 0.02, "all methods": {"on_each_member's_sign": {"agree": 2, "disagree": 0, "too_close_to_tell": 1}, "on_each_pair's_order": {"agree": 2, "disagree": 1}}, "PBEsol against r²SCAN+rVV10": {"on_each_member's_sign": {"agree": 3, "disagree": 0}, "on_each_pair's_order": {"agree": 3, "disagree": 0}, "mean_difference": 0.008, "mean_absolute_difference_as_percent_of_the_mean_size": 5.9, "mean_absolute_difference_in_changes_between_members_as_percent_of_their_mean_size": 4.4}, "RPBE against r²SCAN+rVV10": {"on_each_member's_sign": {"agree": 2, "disagree": 0, "too_close_to_tell": 1}, "on_each_pair's_order": {"agree": 2, "disagree": 1}, "mean_difference": -0.0197, "mean_absolute_difference_as_percent_of_the_mean_size": 59.0, "mean_absolute_difference_in_changes_between_members_as_percent_of_their_mean_size": 181.6}}}, {"quantity": "adsorption energy, in eV", "methods_and_checks": ["Plane-wave PAW in the DFT code. Sites and paths were searched on a learned potential that was corrected to each member's first method, and were converged in every semilocal one, while any hybrid's values are single points. An adsorption energy is from the clean slab and the free atom, and is negative where the atom binds. Against 26 measured adsorption energies of metal atoms, nearly all on metals, r²SCAN+rVV10's median error is 26% (0.53 eV; always guessing the measured median gives 15%), and it binds too strongly in 21. That misses our mark of 10%."], "members": [{"member": "Cu(100)", "r²SCAN+rVV10": -3.781, "PBEsol": -3.765, "RPBE": -3.027}, {"member": "Cu(110)", "r²SCAN+rVV10": -3.772, "PBEsol": -3.758, "RPBE": -3.2}, {"member": "Cu(111)", "r²SCAN+rVV10": -3.52, "PBEsol": -3.52, "RPBE": -2.875}], "agreement": {"margin": 0.02, "all methods": {"on_each_member's_sign": {"agree": 3, "disagree": 0}, "on_each_pair's_order": {"agree": 2, "disagree": 0, "too_close_to_tell": 1}}, "PBEsol against r²SCAN+rVV10": {"on_each_member's_sign": {"agree": 3, "disagree": 0}, "on_each_pair's_order": {"agree": 2, "disagree": 0, "too_close_to_tell": 1}, "mean_difference": 0.01, "mean_absolute_difference_as_percent_of_the_mean_size": 0.3, "mean_absolute_difference_in_changes_between_members_as_percent_of_their_mean_size": 6.1}, "RPBE against r²SCAN+rVV10": {"on_each_member's_sign": {"agree": 3, "disagree": 0}, "on_each_pair's_order": {"agree": 2, "disagree": 0, "too_close_to_tell": 1}, "mean_difference": 0.657, "mean_absolute_difference_as_percent_of_the_mean_size": 17.8, "mean_absolute_difference_in_changes_between_members_as_percent_of_their_mean_size": 69.7}}}]}